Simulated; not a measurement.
{"formula": "Li2MnSnS4", "space_group": "Pna2_1", "property": "infrared spectrum", "method": {"name": "r²SCAN, from the harmonic vibrations at Γ and the Born charges, with those charges from Berry phases, and with the electronic permittivity in HSE06", "program": "dft", "known_error": "In our tests of r²SCAN on 200 measured infrared and Raman lines of 41 crystals, half of the frequencies were within 1.6% and nine in ten within 7%, soft ones worst, but no intensity was compared with a measurement; none of those tests was on a magnet."}, "notes": ["By symmetry, the optical modes are 24A2, seen in Raman spectra alone; and 23A1 + 23B1 + 23B2, seen in both Raman and infrared spectra.", "Only a few kinds of bond are examined in naming a mode's motion, so it may also stretch others.", "The lines are at their harmonic, transverse frequencies. Stability away from Γ wasn't calculated. Intensities are areas, averaged over directions and for a mole of the formula as it's written. A relative one has the largest as 100, and is null where symmetry forbids the line. Brackets give the direction of the field that is absorbed. Only the main shares of the kinetic energy are given.", "The values leave out spin–orbit coupling.", "The remaining notes are on the crystal's structure and ground state.", "r²SCAN can choose the wrong magnetic order, or give one to a crystal that really has none."], "caution": "Some of these results are doubtful; see the notes after them.", "values": {"infrared_active_lines": 69, "strongest_line_cm-1": 350, "its_intensity_km_per_mol": 442, "total_intensity_km_per_mol": 2568, "highest_polar_longitudinal_frequency_cm-1": 421, "lines": [{"frequency_cm-1": 45, "symmetry": "B1 (∥ a)", "relative_intensity": 0, "raman_active": true, "kinetic_energy": "Sn 48%, S 36%"}, {"frequency_cm-1": 48, "symmetry": "A2", "relative_intensity": null, "raman_active": true, "kinetic_energy": "Sn 46%, S 35%, Mn 16%"}, {"frequency_cm-1": 54, "symmetry": "B2 (∥ b)", "relative_intensity": 0, "raman_active": true, "kinetic_energy": "Sn 39%, S 34%, Mn 24%"}, {"frequency_cm-1": 55, "symmetry": "A1 (∥ c)", "relative_intensity": 0, "raman_active": true, "kinetic_energy": "Sn 49%, S 32%, Mn 16%"}, {"frequency_cm-1": 59, "symmetry": "A2", "relative_intensity": null, "raman_active": true, "kinetic_energy": "Sn 48%, S 32%, Mn 17%"}, {"frequency_cm-1": 61, "symmetry": "A1 (∥ c)", "relative_intensity": 0, "raman_active": true, "kinetic_energy": "Mn 36%, Sn 34%, S 29%"}, {"frequency_cm-1": 64, "symmetry": "A2", "relative_intensity": null, "raman_active": true, "kinetic_energy": "Sn 53%, S 35%"}, {"frequency_cm-1": 73, "symmetry": "A1 (∥ c)", "relative_intensity": 0, "raman_active": true, "kinetic_energy": "S 50%, Sn 24%, Mn 19%"}, {"frequency_cm-1": 75, "symmetry": "B1 (∥ a)", "relative_intensity": 0, "raman_active": true, "kinetic_energy": "Sn 58%, S 25%, Mn 16%"}, {"frequency_cm-1": 77, "symmetry": "A2", "relative_intensity": null, "raman_active": true, "kinetic_energy": "S 52%, Mn 24%, Sn 17%"}, {"frequency_cm-1": 87, "symmetry": "B2 (∥ b)", "relative_intensity": 0, "raman_active": true, "kinetic_energy": "Sn 61%, S 25%"}, {"frequency_cm-1": 91, "symmetry": "B1 (∥ a)", "relative_intensity": 0, "raman_active": true, "kinetic_energy": "Mn 43%, S 39%"}, {"frequency_cm-1": 97, "symmetry": "A1 (∥ c)", "relative_intensity": 0, "raman_active": true, "kinetic_energy": "S 48%, Mn 31%"}, {"frequency_cm-1": 99, "symmetry": "B2 (∥ b)", "relative_intensity": 0, "raman_active": true, "kinetic_energy": "S 42%, Mn 35%, Sn 19%"}, {"frequency_cm-1": 104, "symmetry": "B2 (∥ b)", "relative_intensity": 0, "raman_active": true, "kinetic_energy": "S 42%, Sn 27%, Mn 25%"}, {"frequency_cm-1": 104, "symmetry": "B1 (∥ a)", "relative_intensity": 0, "raman_active": true, "kinetic_energy": "S 51%, Mn 37%"}, {"frequency_cm-1": 105, "symmetry": "A2", "relative_intensity": null, "raman_active": true, "kinetic_energy": "Mn 51%, S 39%"}, {"frequency_cm-1": 106, "symmetry": "A1 (∥ c)", "relative_intensity": 0, "raman_active": true, "kinetic_energy": "S 73%"}, {"frequency_cm-1": 110, "symmetry": "B2 (∥ b)", "relative_intensity": 0, "raman_active": true, "kinetic_energy": "S 41%, Mn 38%, Sn 16%"}, {"frequency_cm-1": 111, "symmetry": "B1 (∥ a)", "relative_intensity": 0, "raman_active": true, "kinetic_energy": "S 43%, Mn 40%"}, {"frequency_cm-1": 119, "symmetry": "A2", "relative_intensity": null, "raman_active": true, "kinetic_energy": "Mn 52%, S 37%"}, {"frequency_cm-1": 122, "symmetry": "B2 (∥ b)", "relative_intensity": 0, "raman_active": true, "kinetic_energy": "S 63%, Mn 21%"}, {"frequency_cm-1": 122, "symmetry": "A1 (∥ c)", "relative_intensity": 0, "raman_active": true, "kinetic_energy": "Mn 48%, Sn 27%, S 23%"}, {"frequency_cm-1": 124, "symmetry": "B1 (∥ a)", "relative_intensity": 1, "raman_active": true, "kinetic_energy": "S 75%"}, {"frequency_cm-1": 126, "symmetry": "A2", "relative_intensity": null, "raman_active": true, "kinetic_energy": "S 68%"}, {"frequency_cm-1": 139, "symmetry": "B1 (∥ a)", "relative_intensity": 3, "raman_active": true, "kinetic_energy": "S 52%, Sn 33%"}, {"frequency_cm-1": 140, "symmetry": "B2 (∥ b)", "relative_intensity": 2, "raman_active": true, "kinetic_energy": "S 62%"}, {"frequency_cm-1": 141, "symmetry": "A1 (∥ c)", "relative_intensity": 7, "raman_active": true, "kinetic_energy": "S 59%, Sn 20%"}, {"frequency_cm-1": 142, "symmetry": "A2", "relative_intensity": null, "raman_active": true, "kinetic_energy": "S 59%, Sn 22%"}, {"frequency_cm-1": 147, "symmetry": "A1 (∥ c)", "relative_intensity": 0, "raman_active": true, "kinetic_energy": "S 67%"}, {"frequency_cm-1": 150, "symmetry": "A2", "relative_intensity": null, "raman_active": true, "kinetic_energy": "S 72%"}, {"frequency_cm-1": 153, "symmetry": "B2 (∥ b)", "relative_intensity": 0, "raman_active": true, "kinetic_energy": "S 76%, Li 17%"}, {"frequency_cm-1": 164, "symmetry": "B1 (∥ a)", "relative_intensity": 0, "raman_active": true, "kinetic_energy": "S 80%"}, {"frequency_cm-1": 176, "symmetry": "A2", "relative_intensity": null, "raman_active": true, "kinetic_energy": "S 82%"}, {"frequency_cm-1": 179, "symmetry": "B2 (∥ b)", "relative_intensity": 0, "raman_active": true, "kinetic_energy": "S 85%"}, {"frequency_cm-1": 182, "symmetry": "B1 (∥ a)", "relative_intensity": 0, "raman_active": true, "kinetic_energy": "S 76%"}, {"frequency_cm-1": 196, "symmetry": "A1 (∥ c)", "relative_intensity": 0, "raman_active": true, "kinetic_energy": "S 95%"}, {"frequency_cm-1": 225, "symmetry": "A2", "relative_intensity": null, "raman_active": true, "kinetic_energy": "S 86%"}, {"frequency_cm-1": 234, "symmetry": "B2 (∥ b)", "relative_intensity": 0, "raman_active": true, "kinetic_energy": "S 96%"}, {"frequency_cm-1": 237, "symmetry": "B1 (∥ a)", "relative_intensity": 0, "raman_active": true, "kinetic_energy": "S 82%"}, {"frequency_cm-1": 244, "symmetry": "A1 (∥ c)", "relative_intensity": 5, "raman_active": true, "kinetic_energy": "S 89%", "motion": "stretches Mn–S"}, {"frequency_cm-1": 260, "symmetry": "A1 (∥ c)", "relative_intensity": 0, "raman_active": true, "kinetic_energy": "S 51%, Mn 41%", "motion": "stretches Mn–S"}, {"frequency_cm-1": 261, "symmetry": "B2 (∥ b)", "relative_intensity": 6, "raman_active": true, "kinetic_energy": "S 56%, Mn 36%", "motion": "stretches Mn–S"}, {"frequency_cm-1": 261, "symmetry": "A2", "relative_intensity": null, "raman_active": true, "kinetic_energy": "S 56%, Mn 35%", "motion": "stretches Mn–S"}, {"frequency_cm-1": 263, "symmetry": "B1 (∥ a)", "relative_intensity": 9, "raman_active": true, "kinetic_energy": "S 61%, Mn 31%", "motion": "stretches Mn–S"}, {"frequency_cm-1": 270, "symmetry": "B1 (∥ a)", "relative_intensity": 20, "raman_active": true, "kinetic_energy": "S 62%, Mn 36%", "motion": "stretches Mn–S"}, {"frequency_cm-1": 270, "symmetry": "A1 (∥ c)", "relative_intensity": 2, "raman_active": true, "kinetic_energy": "S 52%, Mn 36%", "motion": "stretches Mn–S"}, {"frequency_cm-1": 276, "symmetry": "A2", "relative_intensity": null, "raman_active": true, "kinetic_energy": "S 54%, Mn 37%", "motion": "stretches Mn–S"}, {"frequency_cm-1": 276, "symmetry": "B2 (∥ b)", "relative_intensity": 11, "raman_active": true, "kinetic_energy": "S 55%, Mn 30%", "motion": "stretches Mn–S"}, {"frequency_cm-1": 284, "symmetry": "A1 (∥ c)", "relative_intensity": 30, "raman_active": true, "kinetic_energy": "S 66%, Mn 25%", "motion": "stretches Mn–S"}, {"frequency_cm-1": 284, "symmetry": "B2 (∥ b)", "relative_intensity": 8, "raman_active": true, "kinetic_energy": "S 59%, Mn 31%", "motion": "stretches Mn–S"}, {"frequency_cm-1": 287, "symmetry": "B1 (∥ a)", "relative_intensity": 3, "raman_active": true, "kinetic_energy": "S 64%, Mn 31%", "motion": "stretches Mn–S"}, {"frequency_cm-1": 298, "symmetry": "A2", "relative_intensity": null, "raman_active": true, "kinetic_energy": "S 73%, Mn 22%", "motion": "stretches Mn–S"}, {"frequency_cm-1": 318, "symmetry": "B2 (∥ b)", "relative_intensity": 34, "raman_active": true, "kinetic_energy": "Li 86%"}, {"frequency_cm-1": 320, "symmetry": "A1 (∥ c)", "relative_intensity": 0, "raman_active": true, "kinetic_energy": "Li 87%"}, {"frequency_cm-1": 321, "symmetry": "B2 (∥ b)", "relative_intensity": 12, "raman_active": true, "kinetic_energy": "S 55%, Li 40%"}, {"frequency_cm-1": 322, "symmetry": "B1 (∥ a)", "relative_intensity": 0, "raman_active": true, "kinetic_energy": "Li 84%, S 15%"}, {"frequency_cm-1": 322, "symmetry": "A2", "relative_intensity": null, "raman_active": true, "kinetic_energy": "Li 78%, S 22%"}, {"frequency_cm-1": 325, "symmetry": "B1 (∥ a)", "relative_intensity": 8, "raman_active": true, "kinetic_energy": "S 63%, Li 32%"}, {"frequency_cm-1": 328, "symmetry": "A2", "relative_intensity": null, "raman_active": true, "kinetic_energy": "S 49%, Li 47%"}, {"frequency_cm-1": 329, "symmetry": "A1 (∥ c)", "relative_intensity": 27, "raman_active": true, "kinetic_energy": "Li 63%, S 31%"}, {"frequency_cm-1": 333, "symmetry": "A1 (∥ c)", "relative_intensity": 6, "raman_active": true, "kinetic_energy": "S 78%, Li 20%", "motion": "stretches Sn–S"}, {"frequency_cm-1": 333, "symmetry": "B1 (∥ a)", "relative_intensity": 3, "raman_active": true, "kinetic_energy": "Li 81%, S 19%"}, {"frequency_cm-1": 334, "symmetry": "A2", "relative_intensity": null, "raman_active": true, "kinetic_energy": "Li 65%, S 34%"}, {"frequency_cm-1": 335, "symmetry": "B2 (∥ b)", "relative_intensity": 0, "raman_active": true, "kinetic_energy": "Li 65%, S 32%"}, {"frequency_cm-1": 335, "symmetry": "A1 (∥ c)", "relative_intensity": 41, "raman_active": true, "kinetic_energy": "S 58%, Li 29%", "motion": "stretches Sn–S"}, {"frequency_cm-1": 337, "symmetry": "B2 (∥ b)", "relative_intensity": 33, "raman_active": true, "kinetic_energy": "S 50%, Li 42%"}, {"frequency_cm-1": 341, "symmetry": "B2 (∥ b)", "relative_intensity": 0, "raman_active": true, "kinetic_energy": "S 75%, Sn 15%", "motion": "stretches Sn–S"}, {"frequency_cm-1": 343, "symmetry": "A1 (∥ c)", "relative_intensity": 36, "raman_active": true, "kinetic_energy": "Li 52%, S 41%"}, {"frequency_cm-1": 343, "symmetry": "B1 (∥ a)", "relative_intensity": 2, "raman_active": true, "kinetic_energy": "S 73%, Sn 18%", "motion": "stretches Sn–S"}, {"frequency_cm-1": 343, "symmetry": "A2", "relative_intensity": null, "raman_active": true, "kinetic_energy": "S 56%, Li 34%", "motion": "stretches Sn–S"}, {"frequency_cm-1": 343, "symmetry": "A1 (∥ c)", "relative_intensity": 9, "raman_active": true, "kinetic_energy": "S 70%, Sn 15%", "motion": "stretches Sn–S"}, {"frequency_cm-1": 343, "symmetry": "A2", "relative_intensity": null, "raman_active": true, "kinetic_energy": "S 52%, Li 37%", "motion": "stretches Sn–S"}, {"frequency_cm-1": 345, "symmetry": "A1 (∥ c)", "relative_intensity": 31, "raman_active": true, "kinetic_energy": "S 60%, Li 30%", "motion": "stretches Sn–S"}, {"frequency_cm-1": 345, "symmetry": "B2 (∥ b)", "relative_intensity": 34, "raman_active": true, "kinetic_energy": "S 53%, Li 38%", "motion": "stretches Sn–S"}, {"frequency_cm-1": 345, "symmetry": "B1 (∥ a)", "relative_intensity": 2, "raman_active": true, "kinetic_energy": "S 73%, Sn 18%", "motion": "stretches Sn–S"}, {"frequency_cm-1": 345, "symmetry": "A2", "relative_intensity": null, "raman_active": true, "kinetic_energy": "S 66%, Li 20%", "motion": "stretches Sn–S"}, {"frequency_cm-1": 348, "symmetry": "B1 (∥ a)", "relative_intensity": 7, "raman_active": true, "kinetic_energy": "Li 52%, S 43%"}, {"frequency_cm-1": 348, "symmetry": "A2", "relative_intensity": null, "raman_active": true, "kinetic_energy": "S 63%, Li 18%, Sn 18%", "motion": "stretches Sn–S"}, {"frequency_cm-1": 350, "symmetry": "B1 (∥ a)", "relative_intensity": 100, "raman_active": true, "kinetic_energy": "Li 72%, S 25%"}, {"frequency_cm-1": 350, "symmetry": "B2 (∥ b)", "relative_intensity": 0, "raman_active": true, "kinetic_energy": "S 49%, Li 44%"}, {"frequency_cm-1": 350, "symmetry": "A1 (∥ c)", "relative_intensity": 4, "raman_active": true, "kinetic_energy": "Li 59%, S 37%"}, {"frequency_cm-1": 354, "symmetry": "A2", "relative_intensity": null, "raman_active": true, "kinetic_energy": "Li 63%, S 32%"}, {"frequency_cm-1": 355, "symmetry": "B1 (∥ a)", "relative_intensity": 3, "raman_active": true, "kinetic_energy": "S 46%, Li 43%"}, {"frequency_cm-1": 357, "symmetry": "A1 (∥ c)", "relative_intensity": 1, "raman_active": true, "kinetic_energy": "Li 76%, S 23%"}, {"frequency_cm-1": 357, "symmetry": "B2 (∥ b)", "relative_intensity": 0, "raman_active": true, "kinetic_energy": "Li 59%, S 37%"}, {"frequency_cm-1": 360, "symmetry": "B1 (∥ a)", "relative_intensity": 24, "raman_active": true, "kinetic_energy": "Li 66%, S 28%"}, {"frequency_cm-1": 366, "symmetry": "A2", "relative_intensity": null, "raman_active": true, "kinetic_energy": "Li 82%, S 18%"}, {"frequency_cm-1": 369, "symmetry": "A1 (∥ c)", "relative_intensity": 2, "raman_active": true, "kinetic_energy": "Li 84%, S 15%"}, {"frequency_cm-1": 374, "symmetry": "B2 (∥ b)", "relative_intensity": 46, "raman_active": true, "kinetic_energy": "Li 77%, S 20%"}, {"frequency_cm-1": 384, "symmetry": "B1 (∥ a)", "relative_intensity": 0, "raman_active": true, "kinetic_energy": "Li 72%, S 27%"}, {"frequency_cm-1": 390, "symmetry": "A2", "relative_intensity": null, "raman_active": true, "kinetic_energy": "Li 65%, S 31%"}, {"frequency_cm-1": 400, "symmetry": "B2 (∥ b)", "relative_intensity": 2, "raman_active": true, "kinetic_energy": "Li 49%, S 41%"}]}, "structure": {"cell": {"a": 13.689, "b": 8.01, "c": 6.45}, "sites": [["Li", "4a", 0.0803, 0.2467, 0], ["Li", "4a", 0.1648, 0.9977, 0.4978], ["Mn", "4a", 0.1657, 0.4935, 0.4969], ["Sn", "4a", 0.0852, 0.7441, 0.9961], ["S", "4a", 0.0804, 0.2478, 0.6189], ["S", "4a", 0.0887, 0.7439, 0.6226], ["S", "4a", 0.1669, 0.4983, 0.1215], ["S", "4a", 0.1668, 0.9916, 0.1184]], "relaxed_in": "r²SCAN", "starting_structure": "a calculated one from the Materials Project"}, "ground_state": {"method": "r²SCAN", "program": "dft", "energy_above_hull_meV_per_atom": 0, "magnetic_order": "antiferromagnetic"}, "notes_on_the_results": {"notes": ["Those differ slightly, which adds to the error of any difference between the runs, and can by itself fail a check.", "The field's k-mesh was a little too coarse. So HSE06's response is corrected by half of the change that PBEsol+U shows from that mesh to a converged one, since HSE06's electronic permittivity changed by about that share in our tests. Uncorrected, the mean electronic permittivity is 4.35. In our tests HSE06's electronic permittivity was 5% below the measured one in MnO, and 7 to 25% below PBEsol+U's in four oxides.", "The Born charges, as means over directions and each element's atoms, are 1.06 for Li, 1.85 for Mn, 3.03 for Sn and −1.75 for S. A line's dipole needn't follow from the mean Born charges, since their principal values run from −2.39 to −1.28 for S.", "The remaining notes are on the crystal's structure and ground state.", "Without a U, the gap in r²SCAN of a compound with moments on an open d shell can be several times too narrow."]}, "run_times": {"this_property": ["r²SCAN finite-difference Γ-point phonons with their ground state (32 atoms, 24 k-points, spin-polarised): 37 min on 16 vCPUs (Intel Xeon).", "r²SCAN single point with Berry-phase polarisation, 49 runs (32 atoms, 60 k-points, spin-polarised): 39 s to 2.6 min each on 16 vCPUs, summing to 71 min.", "HSE06 single point (32 atoms, 8 k-points, spin-polarised): 1.9 min on 16 vCPUs (Intel Xeon).", "HSE06 DFPT permittivity and Born charges with their ground state (32 atoms, 8 k-points, spin-polarised): 60 min on 32 vCPUs (Intel Xeon).", "PBEsol+U single point (32 atoms, 18 k-points, spin-polarised): 72 s on 4 vCPUs (Intel Xeon).", "PBEsol+U single point (32 atoms, 60 k-points, spin-polarised): 43 s on 16 vCPUs (Intel Xeon).", "PBEsol+U single point with band energies, 3 runs (32 atoms, 60 k-points, spin-polarised): from 52 s (bands at 9 k-points) to 3.7 min (bands at 102 k-points) on 16 vCPUs (Intel Xeon), summing to 5.5 min.", "PBEsol+U DFPT permittivity and Born charges with their ground state (32 atoms, 8 k-points, spin-polarised): 6.0 min on 16 vCPUs (Intel Xeon).", "PBEsol+U DFPT permittivity and Born charges with their ground state (32 atoms, 24 k-points, further k-points of its own for the field's response, spin-polarised): 6.7 min on 16 vCPUs (Intel Xeon).", "Together these used 66 vCPU-hours."]}}